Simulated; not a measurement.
{"formula": "AgAlP2S6", "space_group": "Fdd2", "property": "point defect", "of": {"defect": "N on S's site", "site": ["S", "16b", 0.0205, 0.2442, 0.5043]}, "method": {"name": "r²SCAN supercell at one k-point, searched from several starting structures in PBEsol, corrected for its size, and set against HSE06's band edges", "program": "VASP 6.6.1, with our DFT code for the band edges and the permittivity, and pydefect 0.10.1 for the correction", "known_error": "Twenty-four acceptors' levels were 0.26 eV from measured ones on average, and mostly too deep, and localised holes were up to 0.8 eV too deep; formation energies were 0.5 eV off for Schottky and Frenkel pairs, nearly all in halides, and a like calculation of neutral oxygen vacancies was 0.8 eV off."}, "notes": ["Charges from +1 to −1 were calculated, in a supercell of 60 atoms whose images lie 10.8 Å apart. There, at one mean-value k-point, away from Γ, VASP relaxed twelve defect structures with PBEsol, and then, with r²SCAN, the best at each charge that the defect held. A relaxation stops, often at its first step in the second functional, once it is predicted to gain under 4 meV more in the first or 8 meV in the second, and that gain is counted. One that runs out of steps may have up to 50 meV left. The size correction (after Kumagai and Oba) uses a static permittivity of 7.4 to 12.9 by axis. Of three sites it is on the one that is lowest at a charge of −1, by 0.04 and 0.11 eV in PBEsol. Its other charges were started only there, and on another site its levels may differ.", "The remaining notes are on the crystal's structure and ground state.", "r²SCAN puts Cu's and Ag's filled d levels too high, so such a compound's gap is typically 0.6 to 1.1 eV too narrow, and can close."], "caution": "Some of these results are doubtful; see the notes after them.", "structure": {"cell": {"a": 7.941, "b": 10.835, "c": 20.786}, "sites": [["Ag", "8a", 0, 0, 0], ["Al", "8a", 0, 0, 0.3304], ["P", "16b", 0.1132, 0.4408, 0.671], ["S", "16b", 0.0054, 0.2762, 0.8421], ["S", "16b", 0.0205, 0.2442, 0.5043], ["S", "16b", 0.0297, 0.265, 0.6643]], "relaxed_in": "r²SCAN", "starting_structure": "a guess, made by putting other elements into another crystal's structure, and relaxing or resizing it with learned potentials"}, "values": {"host_band_gap_eV": 3.16, "stable_charges": [1, 0, -1], "transition_levels": [{"charges": "+1/0", "above_valence_band_eV": null, "below_conduction_band_eV": null}, {"charges": "0/-1", "above_valence_band_eV": 0.76, "below_conduction_band_eV": 2.4, "kind": "hole localised at the defect"}], "formation_energy_with_fermi_level_at_valence_band_top_eV": {"+1": 1.93, "0": 2.26, "-1": 3.03}, "formation_energy_with_fermi_level_in_mid_gap_eV": 1.45, "growth_for_these_energies": {"favours_the_defect": "most", "chemical_potentials_from_elements_at_0_K_eV": {"N": -1.03, "S": -0.41}, "in_equilibrium_with": ["N₂ gas at 1000 K and 1 bar", "solid AlPS₄ from the Materials Project", "solid AgP₁₀ (structure by analogy)", "solid AgAlS₂ from the Materials Project"]}, "unpaired_electrons": {"+1": 0, "0": 1, "-1": 0}}, "ground_state": {"method": "r²SCAN", "program": "our DFT code", "energy_above_hull_meV_per_atom": 0, "magnetic_order": "none"}, "notes_on_the_results": {"notes": ["Aligned by the mean electrostatic potential, HSE06's valence-band top lies 0.50 eV below r²SCAN's, and its conduction-band bottom 0.20 eV above r²SCAN's, whose gap is 2.46 eV with the supercell's settings. Unless it is said below, a deep level stays put while those edges move, so its depth changes by that edge's shift.", "The level (+1/0) isn't settled, since if the localised hole comes out too deep, it comes out too near the valence band. The crossing (+1/−1) doesn't depend on that, and lies 0.55 eV above the valence-band top. At the level (0/−1) the hole is localised on a single Ag (one with 6 S neighbours). Its energy is taken from the orbital that it empties, in the distorted cell with that orbital filled, since r²SCAN would spread it out, and moves with the valence-band top from r²SCAN to HSE06. In our tests holes that spread this far over their neighbours came out 0.2 to 0.3 eV too deep in a cell of the usual size.", "At a charge of −1, it has 1 P at 1.58 Å and 1 Al at 1.86 Å, where S had 1 P at 2.05 Å and 1 Al at 2.41 Å, and lies 0.3 Å off the site, and one Ag atom has moved 1.4 Å off its site. At a charge of +1, it has 1 P at 1.53 Å and 1 Al at 1.90 Å, where S had 1 P at 2.05 Å and 1 Al at 2.41 Å, and lies 0.4 Å off the site, and one Ag atom has moved 1.2 Å off its site. At a charge of 0 the defect has the localised hole. 42% of its orbital is on one Ag, with 43% in all on four S nearby. The Ag's 6 bonds to S, of 2.63 to 2.96 Å, change by between −0.33 and +0.18 Å. The Ag moves 0.23 Å relative to those neighbours.", "The following capture's numbers are only for information, and aren't settled, since the carrier is loosely trapped, and in GaN such a one's emission came out 0.8 eV too low. At a charge of 0 the defect can capture an electron from the conduction-band bottom, which frees 2.40 eV. The atoms then move, by 5.5 amu^½ Å in mass-weighted distance, and give 0.41 eV to phonons, so the emission peaks at 1.99 eV. Of that relaxation, 0.15 eV is the correction for the cell's size, mostly for the ions' polarisation beyond it. The motion and its forces are only those within the cell. By the forces that set off that motion, the phonons' mean energy is 41 meV, and so the Huang–Rhys factor is 10. That makes the band 0.30 eV wide at half its height in the cold, and 0.37 eV at 300 K. The two states' parabolas cross 2.4 eV up, which is the classical barrier to capture without light. Any error in HSE06's gap passes into these energies.", "By this method a hole also traps itself in the perfect crystal, by perhaps 0.26 eV, so no more than the rest of its depth binds it to the defect.", "These numbers aren't settled, and are only for information. Counted from the valence-band top, the runs put the level (+1/0) at 0.34 eV.", "N₂ is taken as no richer than at 1000 K and 1 bar, and all else is at 0 K. With the Fermi level less than 0.14 eV below the conduction-band bottom its energy is below zero, so it would form until it had pushed the Fermi level back.", "The charge 0 is stable by only 0.21 eV, which is within this method's error, so it may not be stable at all. Only the nearest neighbours are listed, so longer bonds may be left out. HSE06 often makes so wide a gap too narrow, by a few tenths of an eV or, in the widest, by over 2 eV, so levels may lie further from one edge or both than is given, and one just inside the true gap may be missed. The edges' error also passes into the formation energies of charged states, and of those with a shallow or localised carrier.", "The remaining notes are on the crystal's structure and ground state.", "Only estimates put some other structures of this formula higher, so one may still be lower. They rest on stored DFT results in our DFT code's r²SCAN+rVV10, shifted by a fit to the scale of our DFT code's r²SCAN. Only the shift depends on structures that a learned potential relaxed."]}, "run_times": {"this_property": ["Our DFT code, r²SCAN single point (20 atoms, 32 k-points): 20 s on 4 vCPUs (Intel Xeon).", "Our DFT code, HSE06 single point with band energies (20 atoms, 32 k-points, bands at 1 k-point): 3.0 min on 16 vCPUs (Intel Xeon).", "Our DFT code, r²SCAN single point with band energies (20 atoms, 63 k-points, bands at 4 k-points): 21 s on 4 vCPUs (Intel Xeon).", "Our DFT code, r²SCAN DFPT Γ-point phonons, permittivity and Born charges with their ground state (20 atoms, 32 k-points, further k-points of its own for the field's response): 69 s on 16 vCPUs (Intel Xeon).", "pydefect, finite-size charge corrections, 28 runs: 2 to 5 s each on 4 vCPUs (AMD EPYC), summing to 76 s.", "Its runs, timed or not, include those on the perfect crystal, and any on an element, but not those behind its hull of competing phases."]}}